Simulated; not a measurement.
{"material": "amorphous In₂₉Zn₂₉Sn₂₅Ga₁₇ oxide", "family": "amorphous oxide semiconductors", "design": {"base": "Zn", "second": "Ga", "second_percent": 17, "third": "Sn", "third_percent": 25, "fourth": "In", "fourth_percent": 29}, "nominal_atomic_percent": {"Ga": 6.85, "In": 11.69, "O": 59.68, "Sn": 10.08, "Zn": 11.69}, "method": "The learned potential PET-MAD-S 1.6 cooled 6 melts of about 99 atoms (starting temperature 3300 to 3800 K) at 73 to 84 K/ps, with its pressure corrected to DFT's, to 45% of their starting temperature, and then to 300 K in a few ps. r²SCAN+rVV10 then relaxed each glass's atoms and volume at 0 K. Springs kept the hot anions from pairing. So fast a quench leaves more disorder than a real glass has, and the composition may really crystallise or unmix. VASP then calculated the cells in r²SCAN+rVV10 at one k-point, without spin. A cell counts as relaxed if no force is over 0.15 eV/Å. A learned potential proposes how the ions follow a strain or a field, and directions in which it slides are pinned. That can leave one cell's modulus a fifth too high. The moduli are Voigt's averages, an upper bound. Neighbours are counted within 1.32 times the cation's usual distance to its three nearest anions, and their means are over the cations. The mean bond length averages each kind of bond's median. The formation energy is from the elements' crystals and molecules, whose runs had their own cutoff and k-meshes, with no correction. The electrons' responses are plain r²SCAN's. ε∞ is from our DFT code, by perturbation theory on a 3×3×3 mesh, with the cells as VASP had relaxed them. The ions' part of κ is VASP's, with Born charges from a finite field at one k-point. The spectrum is VASP's, of independent electrons on a 3×3×3 mesh, with the empty bands raised by HSE06's shift. Tauc's line is fitted where α is 30,000 to 200,000 per cm, and no gap is given where it ends well below the cells' lowest transitions. The index is at 633 nm, from our DFT code's ε∞, with that spectrum's dispersion.", "check_against_measurements": {"summary": "Against measurements on dense films and bulk glasses of oxides and oxynitrides, this method's mean error, and its root-mean-square error in a change, were: density 1% low and 5% (45 cases); Young's modulus 18% low and 21% (29 cases); index 1% high and 3% (34 cases); dielectric constant κ 3% low and 37% (76 cases); Tauc gap 13% low and 23% (31 cases, and 1 with no value). Over amorphous materials of all sorts, they were 1% high and 2% for 50 bond lengths, and 1% high and 13% for 53 coordination numbers. No formation energy or thermal conductivity was compared. Those cases had ε∞ from VASP's finite field at one k-point, so the index and κ with our DFT code's ε∞ haven't been compared with measurements.", "properties": {"density": {"bar": "met", "least_change_taken_as_resolved": "12%"}, "Young's modulus": {"bar": "missed, with an error in a change of 21% (23% among films), against a bar of 11% and 64% for predicting no change", "least_change_taken_as_resolved": "26%"}, "refractive index": {"bar": "missed, with an error in a change of 4.1% among films, against a bar of 3.5% and 19% for predicting no change", "least_change_taken_as_resolved": "7%"}, "dielectric constant κ": {"bar": "missed, with an error in a change of 37% (45% among films), against a bar of 15% and 90% for predicting no change", "least_change_taken_as_resolved": "57%"}, "mean bond length": {"bar": "missed, with an error in a change of 2.7% among films, against a bar of 2% and 22% for predicting no change", "least_change_taken_as_resolved": "4%"}, "mean coordination number": {"bar": "missed, with an error in a change of 13% (15% among films), against a bar of 10% and 69% for predicting no change", "least_change_taken_as_resolved": "17%"}}}, "density_g_per_cm3": {"mean": 6.215, "standard_error": 0.051, "cells": 6}, "youngs_modulus_gpa": {"mean": 111.215, "standard_error": 5.026, "cells": 6}, "refractive_index": {"mean": 2.119, "standard_error": 0.01, "cells": 4}, "static_dielectric_constant": {"mean": 15.02, "standard_error": 0.282, "cells": 4}, "mean_coordination": {"mean": 5.104, "standard_error": 0.017, "cells": 6}, "mean_bond_length_angstrom": {"mean": 2.047, "standard_error": 0.002, "cells": 6}, "formation_energy_ev_per_atom": {"mean": -1.761, "standard_error": 0.009, "cells": 6}, "reuss_lower_bound_on_youngs_modulus_gpa": 99.222, "neighbours": {"Ga": {"O": {"number": 4.561, "median_distance_angstrom": 1.888}}, "In": {"O": {"number": 5.609, "median_distance_angstrom": 2.149}}, "O": {"Ga": {"number": 0.527, "median_distance_angstrom": 1.888}, "In": {"number": 1.09, "median_distance_angstrom": 2.149}, "Sn": {"number": 0.966, "median_distance_angstrom": 2.058}, "Zn": {"number": 0.868, "median_distance_angstrom": 2.005}}, "Sn": {"O": {"number": 5.717, "median_distance_angstrom": 2.058}}, "Zn": {"O": {"number": 4.4, "median_distance_angstrom": 2.005}}}, "notes_on_the_results": {"remarks": ["HSE06's highest filled and lowest empty levels at Γ, which may be a defect's, lie 1.97, 2.35, 2.34, 2.45 eV apart in the cells. It puts the six levels on each side of the gap 1.19 eV further apart, on average, than r²SCAN does.", "No Tauc gap is given, since the fitted line ends below the cells' lowest transitions.", "The cells' own indices are 2.142, 2.125, 2.114, 2.094, and those cells' mean density is 6.258 g/cm³."]}, "run_times": ["r²SCAN response to a field in our DFT code, 4 runs (97 to 104 atoms): 27 to 34 s each on one H100."]}